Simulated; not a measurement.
{"formula": "Mn3Cr2V(PO4)6", "space_group": "P1", "property": "band gap", "method": {"name": "HSE06, without phonons or spin–orbit coupling", "program": "dft", "known_error": "In our tests on 44 magnetic insulators of 3d metals, HSE06 missed the measured gap, mostly an edge of absorption, by 0.7 eV on average, and was usually too wide."}, "notes": ["HSE06 can hold up moments and open a false gap in a compound that is really a metal, as many with one d electron or a mixed valence are.", "Coordinates of k are in the reciprocal axes of the conventional cell.", "The remaining notes are on the crystal's structure and ground state.", "r²SCAN+U can choose the wrong magnetic order, or give one to a crystal that really has none.", "With a U, an order of the d orbitals can distort a crystal far more than it really does."], "caution": "The crystal's structure or ground state is in some doubt; see the notes after the results.", "structure": {"cell": {"a": 8.24, "b": 8.243, "c": 8.383, "alpha": 62.2, "beta": 62.35, "gamma": 62.45}, "sites": [["Mn", "1a", 0, 0, 0], ["Mn", "1a", 0.2049, 0.206, 0.2073], ["Mn", "1a", 0.4904, 0.5073, 0.498], ["Cr", "1a", 0.3525, 0.3552, 0.3562], ["Cr", "1a", 0.847, 0.8585, 0.8536], ["V", "1a", 0.7042, 0.7056, 0.7131], ["P", "1a", 0.1025, 0.8052, 0.4166], ["P", "1a", 0.2982, 0.6095, 0.9088], ["P", "1a", 0.4051, 0.1102, 0.8018], ["P", "1a", 0.6066, 0.9024, 0.307], ["P", "1a", 0.8001, 0.4037, 0.104], ["P", "1a", 0.8927, 0.3111, 0.6028], ["O", "1a", 0.0355, 0.8496, 0.2586], ["O", "1a", 0.0941, 0.3105, 0.4586], ["O", "1a", 0.0957, 0.772, 0.924], ["O", "1a", 0.1703, 0.9516, 0.4024], ["O", "1a", 0.2434, 0.0411, 0.8451], ["O", "1a", 0.2605, 0.5987, 0.4285], ["O", "1a", 0.2965, 0.4637, 0.1079], ["O", "1a", 0.3281, 0.5397, 0.7591], ["O", "1a", 0.3845, 0.1752, 0.9503], ["O", "1a", 0.4213, 0.2627, 0.5977], ["O", "1a", 0.4567, 0.1033, 0.306], ["O", "1a", 0.4602, 0.6934, 0.8462], ["O", "1a", 0.533, 0.75, 0.3363], ["O", "1a", 0.5949, 0.415, 0.2486], ["O", "1a", 0.6091, 0.9477, 0.7787], ["O", "1a", 0.688, 0.8381, 0.4661], ["O", "1a", 0.7352, 0.3664, 0.5243], ["O", "1a", 0.7606, 0.9229, 0.1034], ["O", "1a", 0.7773, 0.6099, 0.9454], ["O", "1a", 0.8363, 0.4621, 0.6947], ["O", "1a", 0.8565, 0.2433, 0.0283], ["O", "1a", 0.9022, 0.1067, 0.7501], ["O", "1a", 0.9417, 0.7767, 0.6194], ["O", "1a", 0.9457, 0.3824, 0.1758]], "relaxed_in": "r²SCAN+U (U = 1.7 eV on Mn, 1 eV on Cr and 1 eV on V)", "starting_structure": "a calculated one from the Materials Project"}, "values": {"band_gap_eV": 1.44, "gap_type": "direct", "valence_top_at": "zone-boundary point k = (0.5, 0, 0.5)", "conduction_bottom_at": "zone-boundary point k = (0.5, 0, 0.5)", "least_direct_gap_eV": 1.44, "sizes_of_the_largest_moments_within_atomic_spheres_μB": {"Mn": 4.1, "Cr": 2.53, "V": 0.8}}, "ground_state": {"method": "r²SCAN+U", "program": "dft", "energy_above_hull_meV_per_atom": 90, "band_gap_eV": 0.23, "magnetic_order": "ferrimagnetic", "kind_of_order_is_decided_in_this_method": false}, "notes_on_the_results": {"notes": ["Both edges belong to the majority spin.", "The valence bands are as high at the zone-boundary point k = (0, 0, 0.5), to within 0.01 eV.", "The conduction bands are as low at the zone-boundary point k = (0.5, 0.5, 0), to within 0.01 eV.", "The remaining notes are on the crystal's structure and ground state.", "The crystal's relaxation began in space group R3 with 36 atoms in the primitive cell, and didn't keep that symmetry.", "The magnetic order is undecided, since the lowest states are too close to rank with confidence.", "The gap depends on the order: in r²SCAN+U and on the same k-points, another state, with opposed spins and no net moment, has a gap that is 0.14 eV wider."]}, "run_times": {"this_property": ["HSE06 single point with band energies, 2 runs (36 atoms, 3×3×3 k-mesh, bands at 7 k-points, spin-polarised): 2.1 to 2.3 min each on 32 vCPUs (AMD EPYC)."]}}